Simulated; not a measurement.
{"step": "TiBr* + H* → Ti* + HBr*", "face": "Al₃Ti(110)", "about": "Part of a network of reactions for the thermal atomic layer deposition of Al3Ti on itself. The slab was cut from the crystal at rev-vdW-DF2's lattice (a = 3.833, c = 8.610 Å), and is 8.1 Å thick, with its lowest 57% of atoms held and Al outermost. In rev-vdW-DF2 it had the lowest surface energy of 23 endings of 9 low-index faces that aren't polar, each in its smallest cell, at chemical potentials midway between those of the film's equilibria with its two neighbouring solids. In rev-vdW-DF2's tests of this slab with Cl, CO and an adatom, a finer k-mesh than the energies' moved an energy of adsorption by up to 0.03 eV (1.9%), a wider cell (where the site was the same) by 0.007 eV (0.5%), and more held layers by 0.07 eV (4.5%), where the percentages are of those energies' mean size.", "method": "Plane-wave PAW DFT in our DFT code. rev-vdW-DF2 made the structures and vibrations, from starts that learned potentials proposed, and r²SCAN+rVV10, optB88-vdW and RPBE are single points on those structures. optB88-vdW is close kin to rev-vdW-DF2, so their agreement shows little, and RPBE has no dispersion, so it binds large fragments too weakly. A star marks what is adsorbed. Each fragment is alone in its cell on a clean face, where a film that grows is crowded and rough. Energies are electronic, with no zero-point energy unless they say so. The slab is Al66Ti18, with its lowest 48 atoms held, in a cell of 1.40 nm² by 25 Å, with a dipole correction. Its k-mesh is 2×2 shifted for structures and 3×3 shifted for energies, which are extrapolated from a Gaussian smearing of 0.2 eV. Each energy had a search for lower electronic states. rev-vdW-DF2's also tested for a magnet, and the other methods have spin only where it found one. Wavenumbers are with the slab held still, so by the reduced mass the stretch of a bond to one of its atoms is too low, by up to about half where that atom is much the lighter. Reactants and products are each at their lowest found, and apart, from runs that aren't among those timed here. Atoms count as bonded within 1.22 times the sum of their covalent radii plus 0.1 Å, and hollows of different stacking aren't told apart.", "search": "The learned potential PET-MAD began 18 scans and 40 guesses with the bonds half made, and refined the lowest, which it also tried at 24 other places. Another learned potential climbed from 32 copies of the lowest tops. DFT tried 3 of the lowest paths, and a lower one may exist. Moves between sites and conformers are taken to be faster than the step. One calculator jumped between all these structures, which is the likely cause of any warning on its trajectory's energy.", "known_errors": ["Against 15 barriers of small molecules on Ru, Rh, Ir and NiAl, derived from measurements (three are those of functionals that match molecular beams, one of them RPBE), the mean absolute error was 0.41 eV (46% of the mean size) in rev-vdW-DF2, 0.50 (55%) in r²SCAN+rVV10, 0.35 (39%) in optB88-vdW and 0.16 (18%) in RPBE. On average rev-vdW-DF2 put the 7 from the gas 0.56 eV (77%) too low, the 5 splittings on the surface 0.29 eV (31%) too low and the 3 recombinations 0.28 eV (22%) too high. In rev-vdW-DF2, 29 differences between them of over 0.2 eV (0.87 on average) were 58% off, and 86% had the right sign. So rev-vdW-DF2 missed our pass mark (0.2 eV and 25%, with differences under 50% off and 85% right in sign). RPBE met it. Trends between faces are barely tested. No measured case had a halogen, a precursor or a large ligand, or was on Mo or a silicide.", "In all 26 whole reactions that were checked against tabulated enthalpies (of metal halides, carbonyls and RuO₄), all four methods put the way from the gaseous precursor to the film too far uphill, by a mean 1.6 to 1.9 eV a molecule (47% to 57% of the mean size). Their spread doesn't show this error, and how it's shared among the steps is unknown.", "A random 162 steps were searched again on PET-MAD alone, about three times as hard and from another seed. In rev-vdW-DF2 its top was over 0.1 eV lower (about 14% of a typical barrier) in 24, and that much higher in 11. Only 10 of the lower ones were converged saddles that lead to the products, and those were at most 0.5 eV lower.", "As a test of the program alone, VASP made r²SCAN+rVV10 single points on the same structures for 1099 steps of smaller fragments without spin. Its barriers differed from our DFT code's by a mean 0.004 eV (0.6% of their mean size), and by at most 0.03."], "outcome": "The top is a saddle that was converged on DFT's forces, with a negative curvature along its mode. DFT relaxations from its two sides gave the structures before and after it. Those could stop at 0.05 eV/Å, so either may be a shelf and no true minimum. The saddle's mode hardly changes the reacting Ti–Br or Br–H distance, so it's mainly another motion, such as a turn, a slide or an approach to the slab.", "top_above_the_reactants_eV": {"rev-vdW-DF2": 2.44, "r²SCAN+rVV10": 2.55, "optB88-vdW": 2.48, "RPBE": 2.29, "range": "0.26 eV, 11% of their mean size (0.11 eV without RPBE)"}, "reaction_energy_eV": {"rev-vdW-DF2": 2.27, "r²SCAN+rVV10": 2.49, "optB88-vdW": 2.3, "RPBE": 2.22, "range": "0.27 eV, 12% of their mean size (0.22 eV without RPBE)", "signs": "agree"}, "rates": {"about": "By transition-state theory, at kT/h over the highest in free energy of the top and the two sides, with no tunnelling, diffusion or count of equivalent paths. Where two fragments meet, a constant is per site, and is to be multiplied by both coverages. The adsorbate's atoms vibrate harmonically on a rigid slab, with imaginary modes and those under 50 cm⁻¹ raised to that, which understates the entropy of what is loosely bound.", "°C": [200, 300, 400], "forward": {"rev-vdW-DF2_zero_point_change_to_the_top_eV": -0.04, "rev-vdW-DF2_prefactor_over_the_top_at_300_°C_per_s": "5.9e+13", "log10_rate_constant_per_s": {"rev-vdW-DF2": [-11.9, -7.4, -4.2], "r²SCAN+rVV10": [-13.1, -8.3, -5.0], "optB88-vdW": [-12.4, -7.8, -4.5], "RPBE": [-10.3, -6.0, -3.0], "range": [2.8, 2.3, 2.0], "range_without_RPBE": [1.2, 0.9, 0.8]}}, "backward": {"rev-vdW-DF2_zero_point_change_to_the_top_eV": -0.01, "rev-vdW-DF2_prefactor_over_the_top_at_300_°C_per_s": "5.3e+12", "log10_rate_constant_per_s": {"rev-vdW-DF2": [11.0, 11.3, 11.5], "r²SCAN+rVV10": [12.1, 12.2, 12.3], "optB88-vdW": [10.8, 11.2, 11.4], "RPBE": [12.0, 12.2, 12.3], "range": [1.3, 1.0, 0.9], "range_without_RPBE": [1.3, 1.0, 0.9]}}}, "in_rev-vdW-DF2": {"apart": {"TiBr*": "Ti to 5 Al", "H*": "H to 2 Al and 1 Ti", "Ti*": "Ti to 4 Al and 1 Ti", "HBr*": "no bond to the slab"}, "along_the_path": {"before": {"eV_against_the_top_on_the_structures_mesh": -2.72, "parting_Ti1–Br2_Å": 2.37, "forming_Br2–H3_Å": 3.37, "bonded": "Ti to 5 Al; H to 1 Al"}, "top": {"eV_against_the_top_on_the_structures_mesh": 0.0, "parting_Ti1–Br2_Å": 4.52, "forming_Br2–H3_Å": 1.47, "bonded": "Ti to 5 Al"}, "after": {"eV_against_the_top_on_the_structures_mesh": -0.01, "parting_Ti1–Br2_Å": 4.93, "forming_Br2–H3_Å": 1.49, "bonded": "Ti to 5 Al"}}, "at_the_top": {"bonds_to_the_slab_Å": {"Ti1–Al(s)": [2.55, 2.76, 2.76, 2.76, 2.76]}, "own_bonds_Å": {"Br2–H3": 1.47}, "bader_charge_e": 0.5, "bader_charges_e": {"Ti1": 0.62, "Br2": -0.23, "H3": 0.11}, "work_function_eV": {"clean": 4.3, "with_it": 4.15}, "moment_of_the_cell_μB": 0.99, "largest_move_of_a_slab_atom_Å": 0.29, "wavenumbers_cm-1": "102i 6 15 41 117 183 215 215 2134", "structure_Å": "Ti1 0.00 0.00 1.17; Br2 0.11 -3.93 3.40; H3 0.08 -4.03 1.94; Al(s) 0.00 0.02 -1.39; Al(s) 1.33 -2.13 0.03; Al(s) -1.33 2.15 0.05; Al(s) -1.34 -2.13 0.03; Al(s) 1.33 2.15 0.06"}}, "doubts": ["Some of these results are doubtful; see the notes after them."], "notes_on_the_results": {"doubts": ["TiBr* had the program's warning on its electronic state: unconfirmed state.", "The minimum just before the top, with the reactants side by side, lies 0.30 eV below them apart, so the barrier from there is that much higher."]}, "run_times": ["a search for a fragment's poses with the learned potential PET-MAD (86 atoms): 97 s on 16 vCPUs (AMD EPYC).", "a search for a step's saddles with the learned potential PET-MAD (87 atoms): 2,285 s on 16 vCPUs (AMD EPYC).", "rev-vdW-DF2 search for a saddle and its ends in our DFT code, with the learned potential PET-MAD choosing the steps, 2 runs (87 atoms): 237 to 1,131 s each on 16 vCPUs (AMD EPYC).", "rev-vdW-DF2 relaxation of a slab in our DFT code (84 atoms): 22 s on 16 vCPUs (AMD EPYC).", "rev-vdW-DF2 single point on a slab in our DFT code, with a search for lower electronic states, 3 runs (84 to 87 atoms): 16 to 228 s each on 16 vCPUs (AMD EPYC).", "r²SCAN+rVV10 single point on a slab in our DFT code, with a search for lower electronic states, 2 runs (84 to 87 atoms): 87 to 798 s each on 16 vCPUs (AMD EPYC).", "optB88-vdW single point on a slab in our DFT code, with a search for lower electronic states, 2 runs (84 to 87 atoms): 23 to 200 s each on 16 vCPUs (AMD EPYC, Intel Xeon).", "RPBE single point on a slab in our DFT code, with a search for lower electronic states, 2 runs (84 to 87 atoms): 21 to 91 s each on 16 vCPUs (AMD EPYC).", "searches for saddles and their ends with a learned potential, and not DFT (87 atoms): 34 s on one shared H100.", "rev-vdW-DF2 force constants of an adsorbate by finite differences in our DFT code (87 atoms): 486 s on 16 vCPUs (Intel Xeon)."]}